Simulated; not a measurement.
{"formula": "AgPtAuF6", "space_group": "P-31c", "property": "band gap under pressure", "method": {"name": "r²SCAN, from cells of slightly less and more volume with the shape and atoms relaxed, at 0 K", "program": "dft", "known_error": "In our tests of r²SCAN on nine mostly stiff crystals without moments, the gap's dE/d ln V was on average 1.0 eV from the measured one and its dE/dP 7 meV per GPa, though a soft crystal's error per GPa can be many times that."}, "notes": ["The slopes leave out spin–orbit coupling, which can change them.", "The remaining notes are on the crystal's structure and ground state.", "r²SCAN puts Cu's and Ag's filled d levels too high, so such a compound's gap is typically 1 to 2 eV too narrow, and can close.", "With spin–orbit coupling a gap in r²SCAN is usually too narrow, so it needn't be nearer the real one than the gap without."], "caution": "Some of these results are doubtful; see the notes after them.", "values": {"gap_slope_with_pressure_meV_per_GPa": -7.1, "gap_slope_with_log_volume_eV": 0.2, "least_direct_gap_slope_with_log_volume_eV": 0.2, "hydrostatic_bulk_modulus_GPa": 27.8}, "structure": {"cell": {"a": 6.089, "c": 8.23}, "sites": [["Ag", "2c", "1/3", "2/3", 0.25], ["Pt", "2d", "2/3", "1/3", 0.25], ["Au", "2b", 0, 0, 0], ["F", "12i", 0.0604, 0.3932, 0.6245]], "relaxed_in": "r²SCAN", "starting_structure": "a calculated one from the Alexandria database"}, "ground_state": {"method": "r²SCAN", "program": "dft", "energy_above_hull_meV_per_atom": 93, "band_gap_eV": 1.27, "band_gap_with_spin_orbit_eV": 0.97, "magnetic_order": "none"}, "notes_on_the_results": {"notes": ["With 2% less and more volume (steps of 0.02 in ln V), and the shape and atoms relaxed, the pressure changes by +0.57 and −0.54 GPa, which is a bulk modulus of 27.8 GPa. Each 1% of volume changes a by −0.12% and c by 1.24%.", "The r²SCAN gap changes by −2 meV when squeezed and by +6 meV when stretched, so dE/d ln V is 0.20 eV and dE/dP is −7.1 meV per GPa. The two sides differ, so that slope is rough.", "The gap stays direct, so the least direct gap has nearly the same slope.", "A small strain leads to a lower energy, so the structure may be unstable, and these results are for it with its symmetry kept.", "A slope of under 1 eV in the volume is within the method's error, so even its sign is unsure."]}, "run_times": {"this_property": ["r²SCAN relaxation in a fixed cell, 5 runs (18 atoms, 180 k-points): from 9 s (2 steps) to 17 s (4 steps) on 16 vCPUs (AMD EPYC), summing to 64 s.", "r²SCAN single point with band energies, 3 runs (18 atoms, 48 k-points, bands at 32 k-points): 14 to 16 s each on 4 vCPUs (AMD EPYC), summing to 45 s.", "Together these used 20 vCPU-minutes."]}}